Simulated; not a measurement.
{"formula": "Y6SnP2S3", "space_group": "C2/m", "property": "Mössbauer parameters", "of": {"nucleus": "119Sn"}, "method": {"name": "r²SCAN", "program": "dft", "known_error": "In our tests its isomer shifts missed 27 measured ones by 0.12 mm/s on average, and its splittings were typically a quarter off, and too large for tin(II)."}, "notes": ["The parameters are for atoms at rest. Velocities are for the γ ray of 23.87 keV. The splitting has the sign of eQVzz, for the excited level's tabulated quadrupole moment Q of −132 mb (Stone, IAEA, INDC(NDS)-0833, 2021).", "The isomer shift is against CaSnO₃ or SnO₂, from the density at the nucleus by a straight line that is fitted to the measured shifts of 27 sites. How well it ranks similar crystals hasn't been tested.", "Spin–orbit coupling is left out, which can move the gradients at and beside Sn. In our tests it moved some heavy elements' by next to nothing, and Bi's in Bi₂Se₃ by over half."], "structure": {"cell": {"a": 17.607, "b": 4.017, "c": 8.116, "beta": 102.94}, "sites": [["Y", "4i", 0.1704, 0, 0.5785], ["Y", "4i", 0.1718, 0, 0.095], ["Y", "4i", 0.4974, 0, 0.7342], ["Sn", "2a", 0, 0, 0], ["P", "4i", 0.3321, 0, 0.6636], ["S", "2c", 0, 0, 0.5], ["S", "4i", 0.3333, 0, 0.1683]], "relaxed_in": "r²SCAN", "starting_structure": "a calculated one from the Alexandria database"}, "values": {"sites": {"Sn": {"isomer_shift_mm_per_s": 1.96, "quadrupole_splitting_mm_per_s": -0.57, "Vzz_1e21_V_per_m2": 6.85, "asymmetry": 0.25, "Vzz_axis": "along b"}}}, "ground_state": {"method": "r²SCAN", "program": "dft", "energy_above_hull_meV_per_atom": 51, "magnetic_order": "none"}, "notes_on_the_results": {"notes": ["At Sn, a coarser mesh of k-points changes the quadrupole splitting by 0.05 mm/s.", "By Löwdin's projections, Sn's valence shell holds 1.34 s and 3.31 p electrons, of which the p orbital along the axis of Vzz holds 1.03 electrons, and the two across it 1.14 each on average. These counts move charge from anions to cations, so they compare only between sites with like neighbours, and to about 0.03 electron. In our tests an imbalance of under 0.2 electron followed the gradient poorly. In a few test crystals an s electron was worth about +3.6 mm/s of shift, and a p electron −0.4."]}, "run_times": {"this_property": ["r²SCAN single point with electric field gradients, 2 runs (12 atoms): 13 s (288 k-points) and 16 s (756 k-points) on 16 vCPUs (AMD EPYC).", "r²SCAN single point (12 atoms, 288 k-points): 16 s on 16 vCPUs (AMD EPYC).", "Together these used 12 vCPU-minutes."]}}